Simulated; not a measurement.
{"material": "amorphous Sb₁₀Te₉₀", "family": "selector and phase-change alloys", "design": {"base": "Te", "second": "Sb", "second_percent": 10, "third": null, "third_percent": 0, "fourth": null, "fourth_percent": 0}, "nominal_atomic_percent": {"Sb": 10.0, "Te": 90.0}, "method": "One cell of this glass. A learned potential (a NEP) made a melt of about 100 atoms at 1400 K. The DFT code then cooled it on r²SCAN+rVV10's own forces, from 1200 to 300 K at 14 K/ps under 0.3 GPa, at Γ, with large-core PAW datasets, a cutoff of 300 eV, a smearing of 0.15 eV, steps of 12 fs and a loose convergence of the electrons. It then relaxed the atoms and the volume at 0 K, with its usual datasets. One cell's values scatter about the glass's. The load was chosen to bring six trial glasses near their measured densities when a learned potential cooled them. So fast a quench leaves more disorder than a real glass has, and the composition may really crystallise or unmix. The DFT code calculated the cells in r²SCAN+rVV10 at Γ, without spin. A cell counts as relaxed if no force is over 0.15 eV/Å. A learned potential proposes how the ions follow a strain or a field, and directions in which it slides are pinned. That can leave one cell's modulus a fifth too high. The moduli are Voigt's averages, an upper bound. Neighbours are counted within 0.4 Å of the sum of their covalent radii but not across four-membered rings, and their means are over the atoms. The mean bond length averages each kind of bond's median. The formation energy is from the elements' crystals, in the same build and at the same cutoff but on their own k-meshes, with no correction. The electrons' responses are plain r²SCAN's. ε∞ and the Born charges are by perturbation theory, on a shifted 2×2×2 mesh. The spectrum is the DFT code's, of independent electrons on a 2×2×2 mesh, with the empty bands raised by HSE06's shift. Tauc's line is fitted where α is 100,000 to 400,000 per cm. The index is at 1550 nm, from that spectrum alone. The index leaves out the defects' absorption, below the Tauc gap or under 0.25 eV in r²SCAN. From that cut up to the foot of the range of Tauc's fit, or to 0.2 eV above the cut if that is higher, ε₂ is capped by a curve of Tauc's form, (1 − cut/E)², which is scaled to meet the spectrum there, so that ε₂ falls to zero with no step. That shape is a choice. The cut, and the share of ε₂ that the cap keeps, are the whole glass's. A nearly gapless cell's index can be a fifth from the others'. In plain r²SCAN this cell's gap is 0.26 eV at Γ, but 0.12 eV on the spectrum's mesh, so a gap at Γ overstates its band gap.", "check_against_measurements": "None of these values has been checked against measurements.", "atoms_in_the_cell": {"Sb": 10, "Te": 90}, "density_g_per_cm3": 5.77, "youngs_modulus_gpa": null, "mean_coordination": 2.26, "mean_bond_length_angstrom": 2.843, "formation_energy_ev_per_atom": 0.093, "refractive_index": 4.93, "tauc_gap_ev": 0.665, "bulk_modulus_gpa": null, "shear_modulus_gpa": null, "hse06_gap_between_levels_at_gamma_ev": 0.398, "failures": ["It gave no response to a field. Its gap in r²SCAN is under 0.25 eV, at Γ or on a 2×2×2 mesh, which is too narrow for a response to a field."], "structure_relaxed_by_dft": {"cubic_cell_side_angstrom": 15.404, "positions_angstrom": {"Sb": [[4.656, 10.422, 5.216], [13.222, 0.259, 9.765], [15.022, 9.602, 1.522], [4.75, 5.513, 13.397], [6.71, 4.343, 1.432], [11.173, 10.786, 1.059], [6.02, 2.898, 5.259], [6.693, 12.283, 14.309], [14.433, 7.198, 13.49], [0.575, 0.688, 3.372]], "Te": [[11.215, 1.926, 8.147], [3.367, 4.685, 9.267], [13.601, 14.401, 6.066], [2.603, 4.633, 1.729], [8.389, 8.378, 2.529], [6.691, 1.837, 2.726], [9.564, 5.765, 9.469], [4.817, 3.21, 15.068], [5.718, 7.286, 10.512], [13.862, 11.533, 10.762], [6.198, 14.25, 7.16], [4.871, 0.606, 9.669], [3.679, 12.195, 11.422], [4.569, 0.855, 12.513], [13.445, 11.407, 14.831], [11.37, 0.064, 11.868], [1.105, 10.664, 12.195], [8.459, 4.361, 5.829], [10.256, 3.362, 3.94], [5.645, 3.08, 8.808], [0.115, 1.386, 13.138], [0.029, 12.358, 2.097], [3.718, 8.07, 7.165], [2.701, 4.222, 11.877], [14.714, 7.039, 10.636], [13.789, 2.164, 2.26], [14.795, 8.218, 6.41], [1.637, 8.502, 10.525], [4.957, 5.842, 4.203], [9.372, 13.181, 14.194], [12.246, 8.554, 8.259], [15.169, 5.066, 7.114], [6.23, 6.767, 6.505], [3.638, 15.132, 5.343], [8.563, 8.853, 13.56], [6.011, 9.433, 12.295], [9.045, 0.334, 15.195], [0.882, 14.331, 8.583], [1.154, 9.991, 7.731], [12.63, 3.542, 14.276], [7.604, 1.987, 12.639], [2.002, 11.449, 5.288], [15.243, 4.655, 14.504], [4.179, 12.469, 1.678], [2.016, 14.832, 12.275], [8.679, 13.491, 8.478], [8.654, 10.219, 6.463], [6.839, 8.073, 0.31], [11.128, 8.2, 15.085], [13.168, 0.09, 0.585], [2.01, 1.309, 7.695], [2.571, 5.337, 5.876], [12.67, 4.467, 5.5], [9.043, 1.108, 10.518], [9.419, 15.187, 2.52], [14.775, 2.547, 10.704], [3.665, 8.63, 2.096], [2.112, 0.29, 1.028], [5.474, 13.197, 4.148], [15.081, 2.241, 6.473], [11.825, 13.773, 2.302], [10.18, 5.413, 1.983], [3.071, 12.627, 8.646], [6.328, 13.554, 11.677], [11.635, 5.501, 12.687], [7.049, 5.253, 11.812], [12.247, 9.831, 12.783], [10.383, 8.119, 6.239], [1.4, 8.616, 3.904], [2.928, 2.316, 3.416], [1.247, 13.292, 15.106], [0.684, 5.725, 3.476], [9.037, 3.966, 15.294], [13.939, 6.151, 1.596], [7.641, 11.124, 2.662], [11.194, 0.358, 5.804], [12.591, 6.898, 4.037], [1.925, 7.209, 14.011], [5.339, 10.397, 7.987], [11.639, 12.625, 9.274], [12.58, 11.936, 6.786], [2.496, 9.691, 15.166], [14.259, 14.074, 12.177], [7.778, 11.564, 10.306], [9.519, 11.982, 4.526], [5.458, 14.409, 0.235], [7.768, 1.084, 6.643], [12.763, 9.986, 3.292], [10.197, 8.308, 10.337], [11.994, 4.509, 10.041]]}}, "notes_on_the_results": {"why_null": "Values of youngs_modulus_gpa, bulk_modulus_gpa and shear_modulus_gpa that aren't known to be sound are left out."}, "run_times": ["melt and quench on a learned NEP in LAMMPS, and an anneal on PET-MAD-S 1.6, of which only 4 hot melts are used here, 6 runs (100 atoms): 947 to 1,187 s each on 4 vCPUs (AMD EPYC).", "r²SCAN+rVV10 dynamics in the DFT code, for one of a quench's four stages, 16 runs (100 atoms): 2,292 to 7,363 s each on 16 vCPUs (AMD EPYC, Intel Xeon).", "r²SCAN+rVV10 relaxation, 4 runs (100 atoms): 169 to 546 s each on 8 vCPUs (Intel Xeon).", "r²SCAN+rVV10 elastic constants in the DFT code, with the ions' moves proposed by the learned potential PET-MAD-S 1.6, 4 runs (100 atoms): 222 to 330 s each on 16 vCPUs (AMD EPYC, Intel Xeon).", "r²SCAN optical spectrum and HSE06 levels in the DFT code, 4 runs (100 atoms): 142 to 359 s each on 16 vCPUs (AMD EPYC, Intel Xeon).", "r²SCAN response to a field in the DFT code, 3 runs (100 atoms): 545 to 1,507 s each on 16 vCPUs (AMD EPYC, Intel Xeon).", "r²SCAN+rVV10 force constants in the DFT code, along moves proposed by the learned potential PET-MAD-S 1.6, 3 runs (100 atoms): 153 to 540 s each on 16 vCPUs (AMD EPYC, Intel Xeon)."]}